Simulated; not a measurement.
{"formula": "Dy2O3", "space_group": "Ia-3", "property": "a dopant's or impurity's charge states, levels and formation energy", "of": {"defect": "C on O's site"}, "series": ["Guests on O's site in Dy2O3 (Ia-3)", "C on O's site in different crystals"], "results": {"r²SCAN": {"method": {"name": "r²SCAN supercell at one k-point, searched from several starting structures in PBEsol, corrected for its size, and set against HSE06's band edges, with the energies of the states that are stable or nearly so from a larger supercell of 160 atoms", "program": "VASP 6.6.1 for the supercells and the alignment of the band edges, and our DFT code for the host's permittivities, gap in HSE06 and competing phases, with our own scripts for the search, the relaxations and the size correction", "known_error": "As it's run here, against 16 measured levels of s and p elements on a site (12 in Si or Ge), this method was 0.09 eV off on average, or 7% of the gap (34% at worst), where guessing mid-gap is 31% off. That passed our mark. It gave no value for 2 more. The tests of the method as it's run here weren't blind: the calculation, and our rules for which values count, were refined after results on those cases had been seen, though nothing was fitted to them. Formation energies were checked only for 8 interstitial 3d metals in Si, and were 0.43 eV (16%) from measured ones on average, and mostly too low.", "formation_energies": "They are VASP's, all lowered by 0.21 eV, which is our DFT code's difference from it on single points at a charge of +2, each with its own elements. That is because VASP's PAW files here are lighter. For these runs in our DFT code, VASP's structures were stretched evenly by 0.67% in length, to its own lattice for this crystal. At a charge of +6 the shifted energy still lies about 0.27 eV above our DFT code's."}, "values": {"host_band_gap_in_HSE06_eV": 5.45, "stable_charges": [6, 4, 3, 2, 0, -1, -2], "further_charges_may_be_stable": true, "transition_levels": [{"charges": "+6/+4", "above_valence_band_eV": 1.22, "below_conduction_band_eV": 4.23}, {"charges": "+4/+3", "above_valence_band_eV": 2.41, "below_conduction_band_eV": 3.04}, {"charges": "+3/+2", "above_valence_band_eV": 2.44, "below_conduction_band_eV": 3.02}, {"charges": "+2/0", "above_valence_band_eV": 2.97, "below_conduction_band_eV": 2.48}, {"charges": "0/-1", "above_valence_band_eV": 3.43}, {"charges": "-1/-2", "above_valence_band_eV": 4.18, "below_conduction_band_eV": 1.27}], "formation_energy_with_fermi_level_at_valence_band_top_eV": {"+6": -4.08, "+4": -1.64, "+3": 0.77, "+2": 3.2, "+1": 6.27, "0": 9.14, "-1": 12.57, "-2": 16.75}, "formation_energy_with_fermi_level_in_mid_gap_eV": 8.66, "growth_for_these_energies": {"chemical_potentials_from_elements_at_0_K_eV": {"C": 0.0, "O": 0.0}}, "unpaired_electrons": {"+6": 0, "+4": 0, "+3": 1, "+2": 2, "0": 2, "-1": 1, "-2": 0}, "capture_of_a_carrier": {"charge_before": 0, "captures": "hole", "zero_phonon_line_eV": 2.87, "relaxation_energy_eV": 1.56, "mean_phonon_energy_meV": null, "huang_rhys_factor": null, "classical_barrier_to_nonradiative_capture_eV": null, "emission_peak_if_radiative_eV": 1.31, "emission_width_at_300_K_eV": null}}, "bader_charges": {"method": "Bader's partition of r²SCAN's density in our DFT code, on VASP's structures and spins, in units of e. They are usually much smaller than formal charges. For these runs in our DFT code, VASP's structures were stretched evenly by 0.67% in length, to its own lattice for this crystal.", "by_the_cell's_charge": {"+6": {"guest": 1.98, "atom_that_it_replaces": -1.44, "nearest_neighbours": [{"element": "O", "count": 4, "mean_charge": -1.27, "in_the_perfect_crystal": -1.44}]}, "+4": {"guest": 1.06, "atom_that_it_replaces": -1.44, "nearest_neighbours": [{"element": "O", "count": 2, "mean_charge": -1.32, "in_the_perfect_crystal": -1.44}]}, "+3": {"guest": 0.38, "atom_that_it_replaces": -1.44, "nearest_neighbours": [{"element": "O", "count": 2, "mean_charge": -1.31, "in_the_perfect_crystal": -1.44}]}, "+2": {"guest": -0.16, "atom_that_it_replaces": -1.44, "nearest_neighbours": [{"element": "O", "count": 1, "mean_charge": -1.32, "in_the_perfect_crystal": -1.44}]}, "0": {"guest": -1.29, "atom_that_it_replaces": -1.44, "nearest_neighbours": [{"element": "Dy", "count": 4, "mean_charge": 2.1, "in_the_perfect_crystal": 2.16}]}, "−1": {"guest": -1.7, "atom_that_it_replaces": -1.44, "nearest_neighbours": [{"element": "Dy", "count": 4, "mean_charge": 2.06, "in_the_perfect_crystal": 2.16}]}, "−2": {"guest": -2.08, "atom_that_it_replaces": -1.44, "nearest_neighbours": [{"element": "Dy", "count": 4, "mean_charge": 2.0, "in_the_perfect_crystal": 2.16}]}}}, "second_code": {"method": "Our DFT code repeated the stable states in r²SCAN as single points on VASP's structures and spins, with its own PAW files and its own energies of the elements. It then searched each for a lower electronic state, with the spin free and the atoms held. The structures, the band edges, any change in a larger supercell and any hydrogen-like estimate are taken from the first calculation, so those aren't checked. For these runs in our DFT code, VASP's structures were stretched evenly by 0.67% in length, to its own lattice for this crystal.", "levels_above_valence_band": {"(+6/+4)": {"VASP_eV": 1.22, "dft_eV": 1.29, "difference_as_percent_of_the_gap": 1.2}, "(+4/+3)": {"VASP_eV": 2.41, "dft_eV": 2.52, "difference_as_percent_of_the_gap": 2.0}, "(+3/+2)": {"VASP_eV": 2.44, "dft_eV": 2.46, "difference_as_percent_of_the_gap": 0.5}, "(+2/0)": {"VASP_eV": 2.97, "dft_eV": 2.98, "difference_as_percent_of_the_gap": 0.2}, "(0/−1)": {"VASP_eV": 3.43, "dft_eV": 3.35, "difference_as_percent_of_the_gap": -1.5}, "(−1/−2)": {"VASP_eV": 4.18, "dft_eV": 4.06, "difference_as_percent_of_the_gap": -2.1}}, "formation_energy_from_the_elements_in_mid_gap": {"VASP_eV": 8.87, "dft_eV": 8.66, "difference_as_percent": -2.4}, "search_by_charge": {"+6": "It found no state more than 0.05 eV lower.", "+4": "It found no state more than 0.05 eV lower.", "+3": "It found no state more than 0.05 eV lower.", "+2": "It found no state more than 0.05 eV lower.", "0": "It found no state more than 0.05 eV lower.", "−1": "It found no state more than 0.05 eV lower.", "−2": "It found no state more than 0.05 eV lower."}}, "g0w0": {"method": "Our DFT code ran G₀W₀ from r²SCAN, without spin–orbit coupling, on the host's own cell, with a k-mesh of 2×2×2, and on the defect's closed shells, with the supercell's 80 sites and one k-point. A closed shell's quasiparticle gives the level with the atoms held, and our own code corrects that for the cell's size, taking its charge as a point. VASP's energy of the relaxation that follows is added where an electron leaves, and subtracted where one arrives. A level that takes several electrons at once is the mean of its steps. These levels weren't converged in the cell's size or checked against measurements, and a d or f level can depend strongly on the functional from which G₀W₀ starts.", "host's_gap_eV": 5.9, "levels": {"(+4/+3)": {"r²SCAN's_level_as_percent_of_HSE06's_gap": 44, "G₀W₀'s_level_above_its_valence_band_eV": 2.72, "as_percent_of_its_gap": 46, "steps": [{"from_charge": 4, "to_charge": 3, "G₀W₀'s_level_with_the_atoms_held_eV": 4.05, "r²SCAN's_relaxation_energy_eV": 1.25, "change_in_a_larger_supercell_eV": -0.09}]}, "(−1/−2)": {"r²SCAN's_level_as_percent_of_HSE06's_gap": 77, "G₀W₀'s_level_above_its_valence_band_eV": 4.34, "as_percent_of_its_gap": 74, "steps": [{"from_charge": -2, "to_charge": -1, "G₀W₀'s_level_with_the_atoms_held_eV": 3.57, "r²SCAN's_relaxation_energy_eV": 0.76, "change_in_a_larger_supercell_eV": 0.01}]}}}}, "HSE06": {"method": {"name": "HSE06 supercell at one k-point, with the atoms relaxed from where r²SCAN left them after a search in PBEsol, and corrected for its size, with r²SCAN's changes of energy in a larger supercell of 160 atoms", "program": "Our DFT code, after the semilocal runs in VASP 6.6.1, with our own scripts for the search, the relaxations and the size correction", "known_error": "As it's run here, against 18 measured levels of s and p elements on a site (13 in Si or Ge), this method was 0.08 eV off on average, or 9% of the gap (36% at worst), and mostly too high, where guessing mid-gap is 32% off. That passed our mark. The tests of the method as it's run here weren't blind: the calculation, and our rules for which values count, were refined after results on those cases had been seen, though nothing was fitted to them."}, "values": {"host_band_gap_eV": 5.46, "stable_charges": [6, 4, 3, 2, 1, 0, -1, -2], "transition_levels": [{"charges": "+6/+4", "above_valence_band_eV": 1.37, "below_conduction_band_eV": 4.09}, {"charges": "+4/+3", "above_valence_band_eV": 2.51, "below_conduction_band_eV": 2.95}, {"charges": "+3/+2", "above_valence_band_eV": 2.61, "below_conduction_band_eV": 2.86}, {"charges": "+2/+1", "above_valence_band_eV": 3.04, "below_conduction_band_eV": 2.42}, {"charges": "+1/0", "above_valence_band_eV": 3.06, "below_conduction_band_eV": 2.4}, {"charges": "0/-1", "above_valence_band_eV": 3.37, "below_conduction_band_eV": 2.09}, {"charges": "-1/-2", "above_valence_band_eV": 4.1, "below_conduction_band_eV": 1.36}], "capture_of_a_carrier": {"charge_before": 3, "captures": "electron", "zero_phonon_line_eV": 2.86, "relaxation_energy_eV": 1.56, "mean_phonon_energy_meV": null, "huang_rhys_factor": null, "classical_barrier_to_nonradiative_capture_eV": null, "emission_peak_if_radiative_eV": 1.3, "emission_width_at_300_K_eV": null}}}, "DD-RSH-CAM": {"method": {"name": "DD-RSH-CAM supercell at one k-point, with the atoms relaxed from where r²SCAN left them after a search in PBEsol, and corrected for its size, with r²SCAN's changes of energy in a larger supercell of 160 atoms", "program": "Our DFT code, after the semilocal runs in VASP 6.6.1, with our own scripts for the search, the relaxations and the size correction", "known_error": "As it's run here, against 16 measured levels of s and p elements on a site (13 in Si or Ge), this method was 0.10 eV off on average, or 10% of the gap (42% at worst), and mostly too high, where guessing mid-gap is 31% off. That passed our mark. It gave no value for 2 more. The tests of the method as it's run here weren't blind: the calculation, and our rules for which values count, were refined after results on those cases had been seen, though nothing was fitted to them."}, "values": {"host_band_gap_eV": 6.73, "stable_charges": [6, 4, 3, 2, 0, -1, -2], "further_charges_may_be_stable": true, "transition_levels": [{"charges": "+6/+4", "above_valence_band_eV": 2.43, "below_conduction_band_eV": 4.29}, {"charges": "+4/+3", "above_valence_band_eV": 3.55, "below_conduction_band_eV": 3.18}, {"charges": "+3/+2", "above_valence_band_eV": 3.6, "below_conduction_band_eV": 3.13}, {"charges": "+2/0", "above_valence_band_eV": 4.03, "below_conduction_band_eV": 2.7}, {"charges": "0/-1", "above_valence_band_eV": 4.42, "below_conduction_band_eV": 2.31}, {"charges": "-1/-2", "above_valence_band_eV": 5.14, "below_conduction_band_eV": 1.59}]}}}, "formation_energy_from_the_elements_in_mid_gap": {"about": "The guest comes from its element at 0 K, and any atom that it replaces returns to its own, so no compound limits their chemical potentials. The Fermi level is in the middle of HSE06's gap, and each method has its own lowest charge there. The elements have r²SCAN's structures and magnetic orders in each method, but for weak moments and moves worth under 0.05 eV, and any change that r²SCAN found in a larger supercell is added in each. Unless it's noted otherwise, the r²SCAN and rev-vdW-DF2 values are VASP's, shifted by our DFT code's difference from it on single points in r²SCAN. The HSE06 value comes from the same code and supercells as its levels, with no dispersion forces. The rev-vdW-DF2 value comes from single points in VASP on r²SCAN's structures and spins, at each charge within 0.5 eV of the lowest in r²SCAN. HSE06's and rev-vdW-DF2's formation energies haven't been checked against measurements. The shift of VASP's values is 0.21 eV downwards.", "r²SCAN": {"program": "VASP, shifted towards our DFT code", "charge": 2, "energy_eV": 8.66}, "HSE06": {"no_value": "It isn't settled in this method."}, "rev-vdW-DF2": {"program": "VASP, shifted towards our DFT code", "charge": 2, "energy_eV": 8.84}, "agreement": {"on_the_sign": "they agree", "spread_eV": 0.18, "spread_as_percent_of_the_mean_size": 2}}, "explaining_quantities": {"about": "These are for the first supercell, and the charges that came out stable, except those whose energy is only an estimate. Each functional relaxes from the last one's structure, and stops once it's predicted to gain under 8 meV more (16 in r²SCAN, after its first step), so distances may be a few hundredths of an Å off its own minimum, or still the last one's. One k-point can split bonds that should be equal, by as much as 6% for a soft centre in a narrow gap, and so a splitting of that size doesn't show a real distortion. A guest's move off its site may be false too. Orbitals are Kohn–Sham ones at the supercell's one k-point, which misses the band edges, and count from that functional's own valence-band top with no correction for the cell's charge, so they aren't transition levels. The nearest atoms needn't all be bonded.", "host_band_edges_on_r²SCAN's_structure_with_the_mean_potentials_aligned": {"r²SCAN": {"valence_band_top_eV": 0.0, "conduction_band_bottom_eV": 4.52}, "HSE06": {"valence_band_top_eV": -0.75, "conduction_band_bottom_eV": 4.7}}, "host_static_permittivity_in_r²SCAN_principal_values": [12.7, 12.7, 12.7], "r²SCAN": {"moments_and_shares": "within VASP's atomic spheres", "nearest_atoms_of_the_replaced_atom_Å": {"Dy": [2.25, 2.26, 2.28, 2.34]}, "by_charge": {"+6": {"nearest_atoms_Å": {"O": [1.39, 1.41, 1.41, 1.42]}, "guest_off_its_site_Å": 2.66, "largest_move_of_a_host_atom_Å": 0.98, "the_cell's_moment_μB": 0, "highest_filled_orbital": {"eV": -0.15, "percent_on_the_guest": 0}, "lowest_empty_orbital": {"eV": 3.42, "percent_on_the_guest": 0}}, "+4": {"nearest_atoms_Å": {"O": [1.31, 1.32], "Dy": [2.64, 2.68]}, "guest_off_its_site_Å": 2.23, "largest_move_of_a_host_atom_Å": 0.51, "the_cell's_moment_μB": 0, "highest_filled_orbital": {"eV": -0.08, "percent_on_the_guest": 0}, "lowest_empty_orbital": {"eV": 3.11, "percent_on_the_guest": 45}}, "+3": {"nearest_atoms_Å": {"O": [1.4, 1.41], "Dy": [2.59, 2.65]}, "guest_off_its_site_Å": 2.18, "largest_move_of_a_host_atom_Å": 0.46, "the_cell's_moment_μB": 1, "moment_on_the_guest_μB": 0.36, "highest_filled_orbital": {"eV": 2.28, "percent_on_the_guest": 40}, "lowest_empty_orbital": {"eV": 3.74, "percent_on_the_guest": 7}}, "+2": {"nearest_atoms_Å": {"O": [1.34], "Dy": [2.41, 2.62, 2.66]}, "guest_off_its_site_Å": 1.23, "largest_move_of_a_host_atom_Å": 0.68, "the_cell's_moment_μB": 2, "moment_on_the_guest_μB": 0.68, "highest_filled_orbital": {"eV": 1.4, "percent_on_the_guest": 40}, "lowest_empty_orbital": {"eV": 3.34, "percent_on_the_guest": 30}}, "0": {"no_atom_moved_in_this_functional": true, "nearest_atoms_Å": {"Dy": [2.31, 2.39, 2.4, 2.5]}, "guest_off_its_site_Å": 0.16, "largest_move_of_a_host_atom_Å": 0.16, "the_cell's_moment_μB": 2, "moment_on_the_guest_μB": 0.78, "highest_filled_orbital": {"eV": 1.66, "percent_on_the_guest": 39}, "lowest_empty_orbital": {"eV": 2.98, "percent_on_the_guest": 33}}, "-1": {"no_atom_moved_in_this_functional": true, "nearest_atoms_Å": {"Dy": [2.29, 2.31, 2.33, 2.35]}, "guest_off_its_site_Å": 0.11, "largest_move_of_a_host_atom_Å": 0.1, "the_cell's_moment_μB": 1, "moment_on_the_guest_μB": 0.37, "highest_filled_orbital": {"eV": 2.31, "percent_on_the_guest": 34}, "lowest_empty_orbital": {"eV": 3.5, "percent_on_the_guest": 31}}, "-2": {"no_atom_moved_in_this_functional": true, "nearest_atoms_Å": {"Dy": [2.22, 2.23, 2.24, 2.33]}, "guest_off_its_site_Å": 0.11, "largest_move_of_a_host_atom_Å": 0.14, "the_cell's_moment_μB": 0, "highest_filled_orbital": {"eV": 2.78, "percent_on_the_guest": 33}, "lowest_empty_orbital": {"eV": 5.0, "percent_on_the_guest": 1}}}}, "HSE06": {"moments_and_shares": "Hirshfeld's and Voronoi's, in our DFT code", "nearest_atoms_of_the_replaced_atom_Å": {"Dy": [2.25, 2.26, 2.28, 2.34]}, "by_charge": {"+6": {"nearest_atoms_Å": {"O": [1.39, 1.4, 1.4, 1.41]}, "guest_off_its_site_Å": 2.65, "largest_move_of_a_host_atom_Å": 0.99, "the_cell's_moment_μB": 0, "highest_filled_orbital": {"eV": -0.15, "percent_on_the_guest": 0}, "lowest_empty_orbital": {"eV": 4.45, "percent_on_the_guest": 0}}, "+4": {"nearest_atoms_Å": {"O": [1.3, 1.31], "Dy": [2.63, 2.68]}, "guest_off_its_site_Å": 2.23, "largest_move_of_a_host_atom_Å": 0.52, "the_cell's_moment_μB": 0, "highest_filled_orbital": {"eV": -0.08, "percent_on_the_guest": 0}, "lowest_empty_orbital": {"eV": 4.31, "percent_on_the_guest": 50}}, "+3": {"nearest_atoms_Å": {"O": [1.4, 1.41], "Dy": [2.58, 2.63]}, "guest_off_its_site_Å": 2.18, "largest_move_of_a_host_atom_Å": 0.46, "the_cell's_moment_μB": 1, "moment_on_the_guest_μB": 0.5, "highest_filled_orbital": {"eV": 2.48, "percent_on_the_guest": 51}, "lowest_empty_orbital": {"eV": 4.66, "percent_on_the_guest": 9}}, "+2": {"nearest_atoms_Å": {"O": [1.33], "Dy": [2.4, 2.62, 2.66]}, "guest_off_its_site_Å": 1.24, "largest_move_of_a_host_atom_Å": 0.68, "the_cell's_moment_μB": 2, "moment_on_the_guest_μB": 1.03, "highest_filled_orbital": {"eV": 1.53, "percent_on_the_guest": 56}, "lowest_empty_orbital": {"eV": 4.31, "percent_on_the_guest": 48}}, "+1": {"nearest_atoms_Å": {"O": [1.44], "Dy": [2.41, 2.55, 2.72]}, "guest_off_its_site_Å": 1.51, "largest_move_of_a_host_atom_Å": 0.37, "the_cell's_moment_μB": 1, "moment_on_the_guest_μB": 0.53, "highest_filled_orbital": {"eV": 2.43, "percent_on_the_guest": 52}, "lowest_empty_orbital": {"eV": 4.36, "percent_on_the_guest": 47}}, "0": {"nearest_atoms_Å": {"Dy": [2.31, 2.39, 2.4, 2.51]}, "guest_off_its_site_Å": 0.16, "largest_move_of_a_host_atom_Å": 0.16, "the_cell's_moment_μB": 2, "moment_on_the_guest_μB": 1.24, "highest_filled_orbital": {"eV": 1.91, "percent_on_the_guest": 65}, "lowest_empty_orbital": {"eV": 4.05, "percent_on_the_guest": 58}}, "-1": {"nearest_atoms_Å": {"Dy": [2.28, 2.3, 2.33, 2.34]}, "guest_off_its_site_Å": 0.11, "largest_move_of_a_host_atom_Å": 0.1, "the_cell's_moment_μB": 1, "moment_on_the_guest_μB": 0.59, "highest_filled_orbital": {"eV": 2.51, "percent_on_the_guest": 61}, "lowest_empty_orbital": {"eV": 4.46, "percent_on_the_guest": 56}}, "-2": {"nearest_atoms_Å": {"Dy": [2.22, 2.22, 2.23, 2.32]}, "guest_off_its_site_Å": 0.11, "largest_move_of_a_host_atom_Å": 0.14, "the_cell's_moment_μB": 0, "highest_filled_orbital": {"eV": 3.03, "percent_on_the_guest": 60}, "lowest_empty_orbital": {"eV": 5.96, "percent_on_the_guest": 1}}}}, "DD-RSH-CAM": {"moments_and_shares": "Hirshfeld's and Voronoi's, in our DFT code", "nearest_atoms_of_the_replaced_atom_Å": {"Dy": [2.25, 2.26, 2.28, 2.34]}, "by_charge": {"+6": {"nearest_atoms_Å": {"O": [1.37, 1.38, 1.38, 1.39]}, "guest_off_its_site_Å": 2.65, "largest_move_of_a_host_atom_Å": 1.0, "the_cell's_moment_μB": 0, "highest_filled_orbital": {"eV": -0.14, "percent_on_the_guest": 0}, "lowest_empty_orbital": {"eV": 5.71, "percent_on_the_guest": 0}}, "+4": {"nearest_atoms_Å": {"O": [1.28, 1.29], "Dy": [2.62, 2.7]}, "guest_off_its_site_Å": 2.23, "largest_move_of_a_host_atom_Å": 0.56, "the_cell's_moment_μB": 0, "highest_filled_orbital": {"eV": -0.07, "percent_on_the_guest": 1}, "lowest_empty_orbital": {"eV": 5.96, "percent_on_the_guest": 12}}, "+3": {"nearest_atoms_Å": {"O": [1.4, 1.41], "Dy": [2.58, 2.62]}, "guest_off_its_site_Å": 2.18, "largest_move_of_a_host_atom_Å": 0.46, "the_cell's_moment_μB": 1, "moment_on_the_guest_μB": 0.51, "highest_filled_orbital": {"eV": 2.71, "percent_on_the_guest": 53}, "lowest_empty_orbital": {"eV": 5.98, "percent_on_the_guest": 7}}, "+2": {"nearest_atoms_Å": {"O": [1.34], "Dy": [2.4, 2.62, 2.66]}, "guest_off_its_site_Å": 1.24, "largest_move_of_a_host_atom_Å": 0.67, "the_cell's_moment_μB": 2, "moment_on_the_guest_μB": 1.07, "highest_filled_orbital": {"eV": 1.61, "percent_on_the_guest": 58}, "lowest_empty_orbital": {"eV": 5.76, "percent_on_the_guest": 46}}, "0": {"nearest_atoms_Å": {"Dy": [2.33, 2.41, 2.42, 2.52], "O": [2.9]}, "guest_off_its_site_Å": 0.17, "largest_move_of_a_host_atom_Å": 0.17, "the_cell's_moment_μB": 2, "moment_on_the_guest_μB": 1.28, "highest_filled_orbital": {"eV": 2.39, "percent_on_the_guest": 66}, "lowest_empty_orbital": {"eV": 5.67, "percent_on_the_guest": 56}}, "-1": {"no_atom_moved_in_this_functional": true, "nearest_atoms_Å": {"Dy": [2.29, 2.31, 2.33, 2.35]}, "guest_off_its_site_Å": 0.11, "largest_move_of_a_host_atom_Å": 0.1, "the_cell's_moment_μB": 1, "moment_on_the_guest_μB": 0.61, "highest_filled_orbital": {"eV": 2.97, "percent_on_the_guest": 62}, "lowest_empty_orbital": {"eV": 6.02, "percent_on_the_guest": 55}}, "-2": {"nearest_atoms_Å": {"Dy": [2.22, 2.22, 2.24, 2.33]}, "guest_off_its_site_Å": 0.12, "largest_move_of_a_host_atom_Å": 0.15, "the_cell's_moment_μB": 0, "highest_filled_orbital": {"eV": 3.44, "percent_on_the_guest": 61}, "lowest_empty_orbital": {"eV": 7.26, "percent_on_the_guest": 1}}}}}, "structure": {"host": {"relaxed_in": "r²SCAN", "relaxed_by": "VASP 6.6.1", "cell": {"a": 10.599}, "sites": [["Dy", "8a", 0, 0, 0], ["Dy", "24d", 0.2823, 0, 0.25], ["O", "48e", 0.0986, 0.1412, 0.6295]], "starting_structure": "a calculated one from the Materials Project"}, "defect_in_r²SCAN": {"supercell_vectors_Å": [[0.0, 0.0, -10.599], [0.0, 10.599, 0.0], [10.599, 0.0, 0.0]], "the_16_nearest_atoms_from_the_guest_by_charge_Å": {"+6": [["O", 0.85, -0.8, -0.76], ["O", -0.79, 0.82, -0.84], ["O", -0.85, -0.8, 0.79], ["O", 0.76, 0.84, 0.86], ["Dy", 0.39, 2.82, -0.32], ["Dy", -2.87, 0.16, -0.12], ["Dy", -0.15, 0.17, 2.86], ["Dy", 0.1, -2.88, -0.07], ["Dy", 2.92, 0.31, -0.16], ["Dy", 0.47, 0.32, -2.9], ["O", 1.77, 1.78, -1.56], ["O", -1.2, -0.68, -3.86], ["O", -3.67, -1.25, -1.43], ["O", 1.44, -0.77, 3.8], ["O", -1.51, -3.58, -1.43], ["O", 3.78, -1.19, 1.26]], "+4": [["O", -0.55, 0.41, 1.11], ["O", -0.55, -1.1, -0.47], ["Dy", 0.72, -0.5, -2.49], ["Dy", 0.71, 2.47, 0.76], ["Dy", -2.66, -0.42, 0.4], ["O", 2.12, -1.73, -1.2], ["O", 2.13, 1.01, 1.84], ["O", 1.73, -1.91, 1.7], ["Dy", 3.05, -0.49, 0.45], ["Dy", 0.76, -0.43, 3.14], ["Dy", 0.77, -3.17, 0.11], ["O", -0.3, 3.39, -0.93], ["O", -0.8, 0.93, -3.33], ["O", -3.23, 0.97, -1.23], ["Dy", -1.99, 2.57, -2.28], ["O", -0.79, 3.43, 1.94]], "+3": [["O", -0.74, 0.53, 1.07], ["O", -0.75, -1.05, -0.59], ["Dy", 0.49, -0.38, -2.52], ["Dy", 0.48, 2.51, 0.67], ["Dy", -2.75, -0.29, 0.29], ["Dy", 2.77, -0.39, 0.35], ["O", 1.95, -1.65, -1.33], ["O", 1.96, 1.11, 1.81], ["O", 1.57, -1.88, 1.65], ["Dy", 0.55, -0.33, 2.99], ["Dy", 0.55, -3.02, 0.01], ["O", -0.5, 3.51, -1.01], ["O", -1.01, 1.05, -3.44], ["O", -3.44, 1.08, -1.33], ["O", -0.99, 3.55, 1.86], ["O", -0.61, -1.82, -3.69]], "+2": [["O", -0.88, 0.99, 0.24], ["Dy", -0.27, 0.32, 2.38], ["Dy", -0.34, -2.4, -1.01], ["Dy", 2.46, 0.06, -1.02], ["O", -1.82, -1.0, -2.04], ["O", 1.27, 1.65, -2.03], ["O", 1.12, -1.29, -2.38], ["Dy", -0.2, 3.05, -1.01], ["Dy", -3.0, 0.59, -1.02], ["Dy", -0.26, 0.31, -3.22], ["O", -1.64, 1.91, -2.36], ["O", -1.65, -1.32, 2.93], ["O", 1.25, -0.98, 3.28], ["Dy", 2.12, -2.42, 1.81], ["O", 1.12, 1.95, 2.93], ["O", 3.53, -1.23, 0.55]], "0": [["Dy", -1.02, 1.08, 1.77], ["Dy", -0.99, -1.69, -1.37], ["Dy", 1.8, 0.76, -1.4], ["Dy", 1.37, -1.61, 1.34], ["O", 0.44, -0.57, -2.81], ["O", 0.53, -0.23, 2.92], ["O", -2.01, 2.2, 0.09], ["O", 0.55, -2.98, -0.27], ["O", 2.98, -0.57, 0.16], ["O", 0.56, 2.32, -2.38], ["O", -2.46, -0.27, -2.38], ["O", -2.37, -0.58, 2.54], ["O", -2.34, -2.7, 0.17], ["O", 0.41, 2.68, 2.53], ["O", 2.88, 2.33, -0.27], ["Dy", -0.95, 1.02, -3.61]], "-1": [["Dy", -1.05, 1.09, 1.72], ["Dy", 1.68, 0.75, -1.4], ["Dy", -0.99, -1.61, -1.36], ["Dy", 1.26, -1.54, 1.25], ["O", 0.46, -0.21, 2.95], ["O", 0.36, -0.55, -2.92], ["O", 2.96, -0.56, 0.14], ["O", 0.47, -3.01, -0.31], ["O", -2.11, 2.24, 0.07], ["O", 0.48, 2.34, -2.43], ["O", -2.53, -0.24, -2.41], ["O", -2.43, -0.56, 2.51], ["O", -2.41, -2.68, 0.14], ["O", 2.83, 2.34, -0.31], ["O", 0.35, 2.71, 2.51], ["Dy", -1.02, 1.04, -3.66]], "-2": [["Dy", -1.02, 1.06, 1.67], ["Dy", 1.62, 0.75, -1.35], ["Dy", -0.98, -1.53, -1.31], ["Dy", 1.25, -1.51, 1.26], ["O", 0.36, -0.55, -2.95], ["O", 2.98, -0.57, 0.17], ["O", 0.47, -3.01, -0.29], ["O", 0.46, -0.21, 3.03], ["O", -2.15, 2.3, 0.1], ["O", 0.49, 2.37, -2.43], ["O", -2.56, -0.22, -2.43], ["O", -2.43, -0.55, 2.52], ["O", -2.42, -2.67, 0.16], ["O", 2.82, 2.35, -0.28], ["O", 0.35, 2.71, 2.53], ["Dy", -1.02, 1.05, -3.62]]}}}, "notes": {"on all the methods": ["Charges from +6 to −2 were calculated, in a supercell of 80 atoms whose images lie 10.6 Å apart. There, at one mean-value k-point, away from Γ, VASP relaxed 172 defect structures with PBEsol, and then, with r²SCAN, the best at each charge that the defect held. A relaxation stops, often at its first step in the second functional, once it is predicted to gain under 4 meV more in the first or 8 meV in the second (16 after its first step), and that gain is counted. One that runs out of steps may have up to 50 meV left. The size correction (after Kumagai and Oba) uses a static permittivity of 12.7. Of the structures in PBEsol, 72 began from random distortions, at charges of +6, +4, +3, +2, +1, 0, −1 and −2, and three of these came to no usable end. Where PBEsol left other forms near the best there, the lowest few were relaxed in r²SCAN too. Last, 19 in PBEsol began from the best structure of a nearby charge. That stage found no clearly lower state that is counted. Since the first supercell's size can decide between close structures, one more of them, at a charge of +6, was relaxed in r²SCAN in a larger one too. No clearly lower state came of that.", "Only the nearest neighbours are listed, so longer bonds may be left out.", "Every value leaves out spin–orbit coupling, which in r²SCAN narrows the host's gap by 0.02 eV (0%).", "The host was relaxed with its symmetry kept. On a coarser k-mesh that both codes took, VASP's gap with the supercell's PAW files differs from our DFT code's in HSE06 by +0.041 eV (+0.7%), and in DD-RSH-CAM by +0.044 eV (+0.7%). The conduction-band bottom is set by our DFT code's gap, so depths below it from VASP's cells would change by as much against VASP's own.", "DD-RSH-CAM's share of exact exchange comes from the electronic permittivity in r²SCAN, and wasn't made self-consistent. Fitted to the screening in the random-phase approximation on r²SCAN's bands, its inverse range is 1.41 Å⁻¹.", "The search can still miss a lower structure. In 91 settled defects of a random sample, twelve further random starting structures at each charge that they held lowered the least energy at some Fermi level by over 0.1 eV in 11, in r²SCAN's first supercell. The median of those falls was 0.4 eV (17% of the gap), and the largest 1.9 eV. Counting unstable charges too, 27 of 424 states fell by over 0.1 eV. This record's values include no such further random structures.", "Our DFT code ran the hybrids, and any G₀W₀, on VASP's lattice, where its own r²SCAN has this crystal under a pressure of 3.3 GPa. ", "To scale any error here, 0.1 eV is 1.8% of this crystal's gap in HSE06. The tests and other runs of ours that the methods' notes cite mostly used earlier builds of the programs."], "on r²SCAN": ["Aligned by the mean electrostatic potential, HSE06's valence-band top lies 0.75 eV below r²SCAN's, and its conduction-band bottom 0.18 eV above r²SCAN's, whose gap is 4.52 eV with the supercell's settings. The 4f electrons of Dy are held in the core, so any band edge, level or trapping that they would bring is left out. Unless it is said below, a deep level stays put while those edges move, so its depth changes by that edge's shift.", "With r²SCAN, VASP also relaxed the states that are stable or nearly so in a larger supercell, of 160 atoms whose images lie 15.0 Å apart, and corrected them likewise. That changed their energies by +0.35 eV at +6, +0.17 eV at +5, +0.17 eV at +4, +0.08 eV at +3, +0.05 eV at +2, −0.02 eV at +1, −0.01 eV at 0, −0.01 eV at −1 and +0.01 eV at −2. The results include those changes, while the structures and the relaxation that follows a capture are the first cell's. Any other charge takes the change of the nearest one that was repeated. Counting from the valence-band top, the first cell alone gave (+6/+4) at 1.31 eV; (+4/+2) at 2.48 eV; (+2/0) at 3.00 eV; (0/−1) at 3.43 eV; (−1/−2) at 4.17 eV.", "The level (+6/+4) takes more than one electron at once (negative U), and there the charge +5 lies 0.84 eV higher. The level (+2/0) takes more than one electron at once, but there the charge +1 lies 0.09 eV higher, so near that a negative U isn't shown.", "At a charge of −2, it has 4 Dy at 2.22 to 2.33 Å, where O had 4 Dy at 2.25 to 2.34 Å. At a charge of −1, with one unpaired electron and 75% of the atoms' spin on one C and one Dy, it has 4 Dy at 2.29 to 2.35 Å, where O had 4 Dy at 2.25 to 2.34 Å. At a charge of 0, with two unpaired electrons and 55% of the atoms' spin on one C, it has 4 Dy at 2.31 to 2.50 Å, where O had 4 Dy at 2.25 to 2.34 Å. At a charge of +2, with two unpaired electrons and 51% of the atoms' spin on one C, it has 1 O at 1.34 Å and 1 Dy at 2.41 Å, where O had 4 Dy at 2.25 to 2.34 Å (of which 3 Dy are now 2.62 to 3.69 Å away), and lies 1.2 Å off the site. At a charge of +3, with one unpaired electron and 57% of the atoms' spin on one C, it has 2 O at 1.41 Å, where O had 4 Dy at 2.25 to 2.34 Å (of which 4 Dy are now 2.59 to 4.67 Å away), and lies 2.2 Å off the site.", "At a charge of 0 the defect can capture a hole from the valence-band top, which frees 2.87 eV. The atoms then move, by 7.1 amu^½ Å in mass-weighted distance, and give 1.56 eV to phonons, so the emission peaks at 1.31 eV. Of that relaxation, 0.30 eV is the correction for the cell's size, mostly for the ions' polarisation beyond it. The motion and its forces are only those within the cell. Any error in HSE06's gap passes into these energies. So this capture's relaxation probably includes a step from one well to another, which one pair of parabolas doesn't describe, and no phonon energy, Huang–Rhys factor, barrier or width is given. This capture is at the level (+1/0), 2.87 eV above the valence-band top and 2.58 eV below the conduction-band bottom. That isn't among the levels above, since the state at a charge of +1 misses being stable by 0.09 eV where it comes nearest. In that state, with one unpaired electron and 53% of the atoms' spin on one C, it has 1 O at 1.45 Å and 1 Dy at 2.42 Å, where O had 4 Dy at 2.25 to 2.34 Å (of which 3 Dy are now 2.57 to 3.97 Å away), and lies 1.5 Å off the site. The hole is taken from its band's edge, though by this method it first traps itself in this crystal, by 0.48 eV, which would lower the zero-phonon line by as much. In our tests of an earlier version of this method in GaN, emission peaks were 0.15 to 0.9 eV too low, or 4 to 26% of its gap.", "At a charge of +6 the correction for the cell's size is 4.9 eV. It takes the charge as a point, and hasn't been tested here at so high a charge, so what rests on that state is less sure than usual.", "The size correction reaches 4.9 eV in the first supercell, so the energy at a charge of +6, +5 and +4 is less sure. The charge +3 is stable by only 0.01 eV, which is within this method's error, so it may not be stable at all. Its structure at a charge of +6 and +4 isn't described here, and may differ by bonds that are broken or made. HSE06 often makes so wide a gap too narrow, by a few tenths of an eV or, in the widest, by over 2 eV, so levels may lie further from one edge or both than is given, and one just inside the true gap may be missed. The edges' error also passes into the formation energies of charged states, and of those with a shallow or localised carrier.", "The formation energies count from the elements at 0 K, and not from a real growth, since a compound that limits that is held out so that predictions can be checked on it. So they don't tell how readily the defect forms, and may be below zero.", "At a charge of +3 it has moved so far that it is really an interstitial beside a vacancy."], "on HSE06": ["Our DFT code then relaxed the perfect cell and nine of the defect's structures in HSE06, on the same lattice. The perfect cell's atoms hardly moved. The valence-band top and the gap of 5.46 eV are HSE06's by our DFT code for the crystal's own cell, whose atoms were relaxed likewise, but on a k-mesh and with its symmetry kept. That widened the gap by 0.01 eV. The 4f electrons of Dy are held in the core, so any band edge, level or trapping that they would bring is left out.", "At each structure's end our DFT code searched for a lower electronic state, with the net spin free. The atoms were held in that search, so it can miss a state that is lower only once they have moved. For the states that count it found none more than 0.03 eV lower.", "With r²SCAN, VASP also relaxed the states that are stable or nearly so in a larger supercell, of 160 atoms whose images lie 15.0 Å apart, and corrected them likewise. That changed their energies by +0.35 eV at +6, +0.17 eV at +5, +0.17 eV at +4, +0.08 eV at +3, +0.05 eV at +2, −0.02 eV at +1, −0.01 eV at 0, −0.01 eV at −1 and +0.01 eV at −2. HSE06 wasn't run in that cell, and its energies at those charges are given the same changes. Any other charge takes the change of the nearest one that was repeated.", "As the Fermi level rises through the gap, the defect's charge goes from +6 to +4, then +3, then +2, then +1, then 0, then −1, then −2. (+6/+4) lies 1.37 eV above the valence-band top and 4.09 eV below the conduction-band bottom. It takes more than one electron at once (negative U), and there the charge +5 lies 0.62 eV higher. (+4/+3) lies 2.51 eV above the valence-band top and 2.95 eV below the conduction-band bottom. (+3/+2) lies 2.61 eV above the valence-band top and 2.86 eV below the conduction-band bottom. (+2/+1) lies 3.04 eV above the valence-band top and 2.42 eV below the conduction-band bottom. (+1/0) lies 3.06 eV above the valence-band top and 2.40 eV below the conduction-band bottom. (0/−1) lies 3.37 eV above the valence-band top and 2.09 eV below the conduction-band bottom. (−1/−2) lies 4.10 eV above the valence-band top and 1.36 eV below the conduction-band bottom.", "Counting from the valence-band top, the study from r²SCAN's energies, in HSE06's gap of 5.45 eV on r²SCAN's structure, has (+6/+4) at 1.22 eV; (+4/+3) at 2.41 eV; (+3/+2) at 2.44 eV; (+2/0) at 2.97 eV; (0/−1) at 3.43 eV; (−1/−2) at 4.18 eV.", "At a charge of −2, it has 4 Dy at 2.22 to 2.32 Å, where O had 4 Dy at 2.25 to 2.34 Å. At a charge of −1, with one unpaired electron and 59% of the atoms' spin on one C, it has 4 Dy at 2.28 to 2.34 Å, where O had 4 Dy at 2.25 to 2.34 Å. At a charge of 0, with two unpaired electrons and 62% of the atoms' spin on one C, it has 4 Dy at 2.31 to 2.51 Å, where O had 4 Dy at 2.25 to 2.34 Å. At a charge of +1, with one unpaired electron and 53% of the atoms' spin on one C, it has 1 O at 1.44 Å and 1 Dy at 2.41 Å, where O had 4 Dy at 2.25 to 2.34 Å (of which 3 Dy are now 2.55 to 3.95 Å away), and lies 1.5 Å off the site. At a charge of +2, with two unpaired electrons and 52% of the atoms' spin on one C, it has 1 O at 1.33 Å and 1 Dy at 2.40 Å, where O had 4 Dy at 2.25 to 2.34 Å (of which 3 Dy are now 2.62 to 3.70 Å away), and lies 1.2 Å off the site.", "The defect's own relaxation in HSE06 gained 0.03 eV at +6, 0.03 eV at +5, 0.02 eV at +4, 0.02 eV at +3, 0.01 eV at +2, 0.01 eV at +1, 0.00 eV at 0, 0.00 eV at −1 and 0.01 eV at −2.", "At a charge of +3 the defect can capture an electron from the conduction-band bottom, which frees 2.86 eV. The atoms then rearrange, by 12.0 amu^½ Å in mass-weighted distance, and give 1.56 eV to phonons, so the emission peaks at 1.30 eV. Of that relaxation, 0.27 eV is the correction for the cell's size, mostly for the ions' polarisation beyond it. The motion and its forces are only those within the cell. An atom moves by 1.5 Å or more, even to the nearest copy of the final structure. Any error in HSE06's gap passes into these energies. So this capture's relaxation probably includes a step from one well to another, which one pair of parabolas doesn't describe, and no phonon energy, Huang–Rhys factor, barrier or width is given. This hybrid's light, as it's calculated here, wasn't checked against measurement.", "At a charge of +6 the correction for the cell's size is 4.9 eV. It takes the charge as a point, and hasn't been tested here at so high a charge, so what rests on that state is less sure than usual.", "The charges +3 and +1 are stable by 0.05 eV at most, which is within this method's error, so they may not all be stable. HSE06 often makes so wide a gap too narrow, by a few tenths of an eV or, in the widest, by over 2 eV, so levels may lie further from one edge or both than is given, and one just inside the true gap may be missed.", "The search can miss holes that are trapped on separate anions, and the hybrid was given a further start for them only where its notes say so, on one choice of atoms. So a state with several holes may lie lower than any here, by some tenths of an eV or more, which would move or add levels on the valence band's side."], "on DD-RSH-CAM": ["Our DFT code then relaxed the perfect cell and nine of the defect's structures in DD-RSH-CAM, on the same lattice. The perfect cell's atoms hardly moved. The valence-band top and the gap of 6.73 eV are DD-RSH-CAM's by our DFT code for the crystal's own cell, whose atoms were relaxed likewise, but on a k-mesh and with its symmetry kept. That narrowed the gap by 0.01 eV. The 4f electrons of Dy are held in the core, so any band edge, level or trapping that they would bring is left out. DD-RSH-CAM's share of exact exchange falls from 100% at short range to 25% at long range, which is the inverse of the crystal's electronic permittivity, and is half way between at 0.3 Å.", "At each structure's end our DFT code searched for a lower electronic state, with the net spin free. The atoms were held in that search, so it can miss a state that is lower only once they have moved. For the states that count it found none more than 0.03 eV lower.", "With r²SCAN, VASP also relaxed the states that are stable or nearly so in a larger supercell, of 160 atoms whose images lie 15.0 Å apart, and corrected them likewise. That changed their energies by +0.35 eV at +6, +0.17 eV at +5, +0.17 eV at +4, +0.08 eV at +3, +0.05 eV at +2, −0.02 eV at +1, −0.01 eV at 0, −0.01 eV at −1 and +0.01 eV at −2. DD-RSH-CAM wasn't run in that cell, and its energies at those charges are given the same changes. Any other charge takes the change of the nearest one that was repeated.", "As the Fermi level rises through the gap, the defect's charge goes from +6 to +4, then +3, then +2, then 0, then −1, then −2. (+6/+4) lies 2.43 eV above the valence-band top and 4.29 eV below the conduction-band bottom. It takes more than one electron at once, but there the charge +1 lies 0.03 eV higher, so near that a negative U isn't shown. (0/−1) lies 4.42 eV above the valence-band top and 2.31 eV below the conduction-band bottom. (−1/−2) lies 5.14 eV above the valence-band top and 1.59 eV below the conduction-band bottom.", "Counting from the valence-band top, the study from r²SCAN's energies, in HSE06's gap of 5.5 eV, has (+6/+4) at 1.22 eV; (+4/+3) at 2.41 eV; (+3/+2) at 2.44 eV; (+2/0) at 2.97 eV; (0/−1) at 3.43 eV; (−1/−2) at 4.18 eV.", "At a charge of −2, it has 4 Dy at 2.22 to 2.33 Å, where O had 4 Dy at 2.25 to 2.34 Å. At a charge of −1, with one unpaired electron and 61% of the atoms' spin on one C, it has 4 Dy at 2.29 to 2.35 Å, where O had 4 Dy at 2.25 to 2.34 Å. At a charge of 0, with two unpaired electrons and 64% of the atoms' spin on one C, it has 4 Dy at 2.33 to 2.52 Å, where O had 4 Dy at 2.25 to 2.34 Å. At a charge of +2, with two unpaired electrons and 54% of the atoms' spin on one C, it has 1 O at 1.34 Å and 1 Dy at 2.40 Å, where O had 4 Dy at 2.25 to 2.34 Å (of which 3 Dy are now 2.62 to 3.70 Å away), and lies 1.2 Å off the site. At a charge of +3, with one unpaired electron and 52% of the atoms' spin on one C, it has 2 O at 1.40 Å, where O had 4 Dy at 2.25 to 2.34 Å (of which 4 Dy are now 2.58 to 4.68 Å away), and lies 2.2 Å off the site.", "The defect's own relaxation in DD-RSH-CAM gained 0.08 eV at +6, 0.09 eV at +5, 0.05 eV at +4, 0.02 eV at +3, 0.01 eV at +2, 0.01 eV at +1, 0.00 eV at 0, 0.00 eV at −1 and 0.01 eV at −2.", "Of that relaxation, 0.32 eV is the correction for the cell's size, mostly for the ions' polarisation beyond it. The motion and its forces are only those within the cell. That makes the band 0.93 eV wide at half its height in the cold, and 0.95 eV at 300 K. The two states' parabolas cross 0.67 eV up, which is the classical barrier to capture without light. Any error in DD-RSH-CAM's gap passes into these energies. Stiff modes rule the phonons' mean energy, so the Huang–Rhys factor is a lower bound. This hybrid's light, as it's calculated here, wasn't checked against measurement.", "At a charge of +6 the correction for the cell's size is 5.0 eV. It takes the charge as a point, and hasn't been tested here at so high a charge, so what rests on that state is less sure than usual.", "The charge +3 is stable by only 0.03 eV, which is within this method's error, so it may not be stable at all. In our tests on oxides of Zn, Cd or main-group metals, DD-RSH-CAM's gap was usually wider than the measured one, in nine of them by 0.7 eV on average. So this gap may be too wide, and levels may lie nearer one edge or both than is given.", "The search can miss holes that are trapped on separate anions, and the hybrid was given a further start for them only where its notes say so, on one choice of atoms. So a state with several holes may lie lower than any here, by some tenths of an eV or more, which would move or add levels on the valence band's side.", "At a charge of +3 it has moved so far that it is really an interstitial beside a vacancy."]}, "run_times": ["HSE06 single point, with a search for lower states, in our DFT code, 2 runs (80 atoms): 390 to 419 s each on 8 vCPUs (AMD EPYC).", "HSE06 relaxation, with a search for lower states, in our DFT code, 10 runs (80 atoms): 262 to 3,709 s each on 8 vCPUs (AMD EPYC, Intel Xeon).", "HSE06 band edges of the host in our DFT code (40 atoms): 62 s on 16 vCPUs (AMD EPYC).", "HSE06 relaxation of the host's own cell in our DFT code (40 atoms): 125 s on 8 vCPUs (AMD EPYC).", "HSE06 band edges of the host in our DFT code (40 atoms): 200 s on 8 vCPUs (Intel Xeon).", "DD-RSH-CAM single point, with a search for lower states, in our DFT code, 2 runs (80 atoms): 333 to 574 s each on 8 vCPUs (AMD EPYC).", "DD-RSH-CAM relaxation, with a search for lower states, in our DFT code, 10 runs (80 atoms): 232 to 3,794 s each on 8 vCPUs (AMD EPYC, Intel Xeon).", "DD-RSH-CAM band edges of the host in our DFT code (40 atoms): 78 s on 16 vCPUs (AMD EPYC).", "DD-RSH-CAM relaxation of the host's own cell in our DFT code (40 atoms): 244 s on 8 vCPUs (AMD EPYC).", "DD-RSH-CAM band edges of the host in our DFT code (40 atoms): 572 s on 8 vCPUs (Intel Xeon).", "HSE06 single point of a reference in our DFT code, 2 runs (2 to 4 atoms): 10 to 24 s each on 8 vCPUs (AMD EPYC).", "r²SCAN single point, with a search for lower states, in our DFT code, 8 runs (80 atoms): 57 to 282 s each on 8 vCPUs (AMD EPYC, Intel Xeon).", "r²SCAN single point of a reference in our DFT code, 2 runs (2 to 4 atoms): 4 to 9 s each on 8 vCPUs (AMD EPYC).", "G₀W₀ of the host in our DFT code (40 atoms): 27 s on 16 vCPUs (Intel Xeon).", "G₀W₀ of a doped supercell in our DFT code, 2 runs (80 atoms): 88 to 179 s each on 16 vCPUs (Intel Xeon)."]}